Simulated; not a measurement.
{"formula": "Ba2HgThS5", "space_group": "Cmc2_1", "property": "relaxed structure and formation energy", "method": {"name": "r²SCAN+rVV10", "program": "our DFT code"}, "notes": ["A learned potential took the relaxation's first steps, and DFT finished it. No distortion of lower symmetry was looked for, except any that an order of spins or orbitals brings, so the crystal may be unstable against one.", "The values with spin–orbit coupling rest on a further run, with no atom moved. All the others leave it out. In our tests on ThN and ThTe, the coupling raised the formation energy by 0.01 eV per atom in our DFT code, but by 0.06 and 0.03 in VASP.", "The hull is built from a list of measured and predicted phases of these elements, in the same method. Most of those were relaxed by a learned potential and then loosely by DFT, which in a few left the potential's cell as it was.", "In our tests the cohesive energies of Th to Cm missed by up to 1 eV per atom.", "A label such as Ba1 counts that element's sites, in the structure's order.", "Our list of phases has no other structure of this formula, so none was compared.", "Thorium has no stable isotope, so this crystal is radioactive.", "The gap in r²SCAN+rVV10 is typically 20 to 30% too narrow, by our tests."], "structure": {"cell": {"a": 4.217, "b": 18.129, "c": 12.847}, "sites": [["Ba", "4a", 0, 0.1109, 0], ["Ba", "4a", 0, 0.1254, 0.3747], ["Hg", "4a", 0, 0.4674, 0.2326], ["Th", "4a", 0, 0.2062, 0.6766], ["S", "4a", 0, 0.0531, 0.6266], ["S", "4a", 0, 0.2894, 0.0333], ["S", "4a", 0, 0.3055, 0.3209], ["S", "4a", 0, 0.3558, 0.6836], ["S", "4a", 0, 0.4969, 0.9155]], "relaxed_in": "r²SCAN+rVV10", "before_relaxation": {"source": "a calculated one from the Alexandria database", "space_group": "Cmc2_1", "cell": {"a": 4.25, "b": 18.429, "c": 13.024}, "sites": [["Ba", "4a", 0, 0.1105, 0], ["Ba", "4a", 0, 0.1257, 0.3727], ["Hg", "4a", 0, 0.4621, 0.2323], ["Th", "4a", 0, 0.2073, 0.6736], ["S", "4a", 0, 0.0563, 0.6242], ["S", "4a", 0, 0.2881, 0.0325], ["S", "4a", 0, 0.3046, 0.3156], ["S", "4a", 0, 0.3547, 0.6818], ["S", "4a", 0, 0.4974, 0.9124]]}}, "values": {"formation_energy_eV_per_atom": -1.955, "energy_above_hull_meV_per_atom": 20, "cohesive_energy_eV_per_atom": 4.95, "band_gap_eV": 1.82, "gap_is_direct": false, "least_direct_gap_eV": 1.86, "density_g_per_cm3": 5.87, "volume_Å3_per_atom": 27.28, "magnetic_order": "none", "formation_energy_with_spin_orbit_eV_per_atom": -1.958, "band_gap_with_spin_orbit_eV": 1.8, "least_direct_gap_with_spin_orbit_eV": 1.85, "dimensions_of_bonding": 3, "is_polar": true, "nearest_neighbours_Å": {"Hg–S": 2.44, "Th–S": 2.71, "Ba–S": 3.1}, "neighbours": {"Ba1 and Ba2": "8 S at 3.10 to 3.49 Å", "Hg": "5 S (3 at 2.44 to 2.54 and 2 at 3.15 to 3.27 Å) [HgS₃ trigonal plane]", "Th": "6 S at 2.71 to 2.85 Å [ThS₆ octahedron, angles 83 to 98°]", "S1": "2 Hg at 2.54 Å (112° apart), 1 Th at 2.85 Å and 2 Ba at 3.39 and 3.49 Å", "S2": "2 Th at 2.80 Å (98° apart) and 3 Ba (1 at 3.26 and 2 at 3.31 Å)", "S3": "2 Th at 2.82 Å (97° apart), 1 Hg at 3.15 Å and 3 Ba (1 at 3.34 and 2 at 3.47 Å)", "S4": "1 Th at 2.71 Å, 4 Ba (2 at 3.22 and 2 at 3.25 Å) and 1 Hg at 3.27 Å", "S5": "1 Hg at 2.44 Å and 4 Ba (2 at 3.10 and 2 at 3.15 Å)"}, "shortest_distances_of_other_pairs_Å": {"Hg–Th": 3.85, "Ba–Hg": 4.0}, "lowest_mixture_of_other_formulas": [{"formula": "BaTh2S5", "space_group": "P2_1/c", "share_of_atoms": 0.444, "formation_energy_eV_per_atom": -2.423, "structure_is_from": "the Materials Project"}, {"formula": "Ba2HgS3", "space_group": "Pnma", "share_of_atoms": 0.333, "formation_energy_eV_per_atom": -1.758, "structure_is_from": "the Materials Project"}, {"formula": "BaHgS2", "space_group": "Pmc2_1", "share_of_atoms": 0.222, "formation_energy_eV_per_atom": -1.403, "structure_is_from": "the Materials Project"}], "energy_above_that_mixture_meV_per_atom": 20}, "notes_on_the_results": {"notes": ["Through its 8 S, Ba1 shares faces with 3 Ba, edges with 3 Ba, 4 Hg and 3 Th, and corners with 4 Ba and 3 Th. Through its 8 S, Ba2 shares faces with 3 Ba and 1 Th, edges with 3 Ba, 2 Hg and 2 Th, and corners with 4 Ba, 3 Hg and 2 Th. Through its 5 S, Hg shares edges with 6 Ba and 2 Th, and corners with 3 Ba, 2 Hg (Hg–S–Hg 112°) and 1 Th. Through its 6 S, Th shares a face with 1 Ba, edges with 5 Ba, 2 Hg and 2 Th, and corners with 5 Ba and 1 Hg.", "The formation energy is relative to bcc Ba, solid Hg, fcc Th and orthorhombic S₈.", "No moments survive from a start with parallel spins.", "The band gap is indirect, from Γ to the zone-boundary point k = (0, 1, 0). The least direct gap lies at the zone-boundary point k = (0, 1, 0). Here k is in the reciprocal axes of the conventional cell."], "on_the_method": {"known_error": "On compounds with a large volume per atom in our tests, it missed measured formation enthalpies by 0.06 eV per atom and volumes by 1.7% on average. Its competing phases and elements may have used any of our builds. Put on one zero, their energies agreed within 0.13 meV per atom in nine of ten, but about one magnetic run in fifty ended in another state."}}, "run_times": {"relaxation_and_ground_state": ["The learned potential PET-MAD, first guess at the structure, which DFT may not use (18 atoms): 12 s on 4 vCPUs (Intel Xeon).", "Our DFT code, r²SCAN+rVV10 single point, 2 runs (18 atoms, 20 k-points): 25 s and 46 s (spin-polarised) on 4 vCPUs (Intel Xeon).", "Our DFT code, r²SCAN+rVV10 single point (18 atoms, 80 k-points): 6 s on 16 vCPUs (AMD EPYC).", "Our DFT code, r²SCAN+rVV10 relaxation (18 atoms, 20 k-points, 7 steps): 15 s on 16 vCPUs (Intel Xeon).", "Our DFT code, r²SCAN+rVV10 single point with band energies (18 atoms, 20 k-points, bands at 48 k-points): 24 s on 16 vCPUs (Intel Xeon).", "Our DFT code, r²SCAN+rVV10 single point with band energies (18 atoms, 20 k-points, bands at 8 k-points): 29 s on 4 vCPUs (Intel Xeon).", "Our DFT code, r²SCAN+rVV10+SOC single point with band energies (18 atoms, 20 k-points, bands at 10 k-points): 14 s on 16 vCPUs (AMD EPYC).", "Together these used 23 vCPU-minutes."]}}